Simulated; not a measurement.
{"formula": "BiMnAlO5", "space_group": "Pbam", "property": "altermagnetism and spin splitting", "method": {"name": "r²SCAN+U (U = 1.7 eV on Mn)", "program": "dft", "known_error": "Its classing of a given order agreed with a second analysis for all 137 antiferromagnets in our tests, so it is as sure as the calculated order and structure."}, "notes": ["In the calculated order, spins are opposed in all of the Mn–Mn pairs at 2.74 Å and in none at 2.93 Å. The real crystal's pattern can be another.", "The values leave out spin–orbit coupling.", "The remaining notes are on the crystal's structure and ground state.", "In our tests on oxides, the gap in r²SCAN with a U missed measured ones by 0.5 eV on average, and was about as often too wide as too narrow.", "r²SCAN+U can choose the wrong magnetic order, or give one to a crystal that really has none."], "values": {"is_altermagnet": false, "largest_spin_moment_within_a_sphere_μB": 2.58, "best_other_order_less_best_altermagnet_meV_per_magnetic_atom": -7.0}, "structure": {"cell": {"a": 7.405, "b": 8.473, "c": 5.67}, "sites": [["Bi", "4g", 0.1413, 0.3341, 0], ["Mn", "4e", 0, 0, 0.2583], ["Al", "4h", 0.1103, 0.6418, 0.5], ["O", "4f", 0, 0.5, 0.2891], ["O", "4g", 0.1551, 0.0523, 0], ["O", "4h", 0.1583, 0.0703, 0.5], ["O", "8i", 0.1034, 0.7938, 0.2604]], "relaxed_in": "r²SCAN+U (U = 1.7 eV on Mn)", "starting_structure": "a calculated one from the Materials Project"}, "ground_state": {"method": "r²SCAN+U", "program": "dft", "energy_above_hull_meV_per_atom": 15, "magnetic_order": "antiferromagnetic"}, "notes_on_the_results": {"notes": ["It isn't an altermagnet, since a translation takes one spin's atoms to the other's, which makes the two spins' bands the same at every k-point. Of the orders that were searched, the best altermagnet lies 7 meV per Mn higher. That compares the best order of each sort on the structure and k-points of the search's rougher runs, and so leaves out what each gains by relaxing."]}}